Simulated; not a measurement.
{"step": "OSiO* → SiO* + O*", "face": "NiSi₂(111)", "about": "Part of a survey of atoms and small clusters of C, B, Si and P, some with N or O, which a precursor or co-reactant might leave in the thermal atomic layer deposition of NiSi2 on itself. The slab was cut from the crystal at rev-vdW-DF2's lattice (a = 5.437 Å), and is 10.9 Å thick, with its lowest 50% of atoms held and Si outermost. In rev-vdW-DF2 it had the lowest surface energy of 18 endings of 9 low-index faces that aren't polar, each in its smallest cell, at chemical potentials midway between those of the film's equilibria with its two neighbouring solids. In rev-vdW-DF2's tests of this slab with Cl, CO and an adatom, a finer k-mesh than the energies' moved an energy of adsorption by up to 0.02 eV (2.5%), a wider cell (where the site was the same) by 0.009 eV (1.1%), and more held layers by 0.01 eV (1.2%), where the percentages are of those energies' mean size.", "method": "Plane-wave PAW DFT in our DFT code. rev-vdW-DF2 made the structures and vibrations, from starts that learned potentials proposed, and r²SCAN+rVV10, optB88-vdW and RPBE are single points on those structures. optB88-vdW is close kin to rev-vdW-DF2, so their agreement shows little, and RPBE has no dispersion, so it binds large fragments too weakly. A star marks what is adsorbed. Each fragment is alone in its cell on a clean face, where a film that grows is crowded and rough. Energies are electronic, with no zero-point energy unless they say so. The slab is Ni36Si72, with its lowest 54 atoms held, in a cell of 1.15 nm² by 27.5 Å, with a dipole correction. Its k-mesh is 2×2 shifted for structures and 3×3 shifted for energies, which are extrapolated from a Gaussian smearing of 0.2 eV. Each energy had a search for lower electronic states. rev-vdW-DF2's also tested for a magnet, and the other methods have spin only where it found one. Wavenumbers are with the slab held still, so by the reduced mass the stretch of a bond to one of its atoms is too low, by up to about half where that atom is much the lighter. Reactants and products are each at their lowest found, and apart, from runs that aren't among those timed here. Atoms count as bonded within 1.22 times the sum of their covalent radii plus 0.1 Å, and hollows of different stacking aren't told apart.", "search": "The learned potential PET-MAD began 18 scans and 40 guesses with the bonds half made, and refined the lowest, which it also tried at 24 other places. Another learned potential climbed from 32 copies of the lowest tops. DFT tried 4 of the lowest paths, and a lower one may exist. Moves between sites and conformers are taken to be faster than the step. One calculator jumped between all these structures, which is the likely cause of any warning on its trajectory's energy.", "known_errors": ["Against 15 barriers of small molecules on Ru, Rh, Ir and NiAl, derived from measurements (three are those of functionals that match molecular beams, one of them RPBE), the mean absolute error was 0.41 eV (46% of the mean size) in rev-vdW-DF2, 0.50 (55%) in r²SCAN+rVV10, 0.35 (39%) in optB88-vdW and 0.16 (18%) in RPBE. On average rev-vdW-DF2 put the 7 from the gas 0.56 eV (77%) too low, the 5 splittings on the surface 0.29 eV (31%) too low and the 3 recombinations 0.28 eV (22%) too high. In rev-vdW-DF2, 29 differences between them of over 0.2 eV (0.87 on average) were 58% off, and 86% had the right sign. So rev-vdW-DF2 missed our pass mark (0.2 eV and 25%, with differences under 50% off and 85% right in sign). RPBE met it. Trends between faces are barely tested. No measured case had a halogen, a precursor or a large ligand, or was on Mo or a silicide.", "No measured case had B, Si, P, a bare cluster or a C–C scission, and the error in an energy of formation grows with each atom.", "A random 162 steps were searched again on PET-MAD alone, about three times as hard and from another seed. In rev-vdW-DF2 its top was over 0.1 eV lower (about 14% of a typical barrier) in 24, and that much higher in 11. Only 10 of the lower ones were converged saddles that lead to the products, and those were at most 0.5 eV lower.", "As a test of the program alone, VASP made r²SCAN+rVV10 single points on the same structures for 1099 steps of smaller fragments without spin. Its barriers differed from our DFT code's by a mean 0.004 eV (0.6% of their mean size), and by at most 0.03."], "outcome": "The top is a saddle that was converged on DFT's forces, with a negative curvature along its mode. DFT relaxations from its two sides gave the structures before and after it. Those could stop at 0.05 eV/Å, so either may be a shelf and no true minimum.", "top_above_the_reactants_eV": {"rev-vdW-DF2": 1.89, "r²SCAN+rVV10": 2.28, "optB88-vdW": 1.82, "RPBE": 1.91, "range": "0.46 eV, 23% of their mean size (0.46 eV without RPBE)"}, "reaction_energy_eV": {"rev-vdW-DF2": 1.39, "r²SCAN+rVV10": 1.66, "optB88-vdW": 1.31, "RPBE": 1.25, "range": "0.41 eV, 29% of their mean size (0.35 eV without RPBE)", "signs": "agree"}, "rates": {"about": "By transition-state theory, at kT/h over the highest in free energy of the top and the two sides, with no tunnelling, diffusion or count of equivalent paths. Where two fragments meet, a constant is per site, and is to be multiplied by both coverages. The adsorbate's atoms vibrate harmonically on a rigid slab, with imaginary modes and those under 50 cm⁻¹ raised to that, which understates the entropy of what is loosely bound.", "°C": [200, 300, 400], "forward": {"rev-vdW-DF2_zero_point_change_to_the_top_eV": -0.06, "rev-vdW-DF2_prefactor_over_the_top_at_300_°C_per_s": "3.9e+13", "log10_rate_constant_per_s": {"rev-vdW-DF2": [-6.0, -2.5, -0.1], "r²SCAN+rVV10": [-10.1, -5.9, -2.9], "optB88-vdW": [-5.2, -1.9, 0.5], "RPBE": [-6.1, -2.6, -0.2], "range": [4.9, 4.0, 3.4], "range_without_RPBE": [4.9, 4.0, 3.4]}}, "backward": {"rev-vdW-DF2_zero_point_change_to_the_top_eV": -0.02, "rev-vdW-DF2_prefactor_over_the_top_at_300_°C_per_s": "3.8e+12", "log10_rate_constant_per_s": {"rev-vdW-DF2": [7.4, 8.3, 9.0], "r²SCAN+rVV10": [6.1, 7.3, 8.1], "optB88-vdW": [7.3, 8.2, 8.9], "RPBE": [5.8, 7.0, 7.8], "range": [1.6, 1.3, 1.2], "range_without_RPBE": [1.3, 1.0, 0.9]}}}, "in_rev-vdW-DF2": {"apart": {"OSiO*": "O to 1 Si (×2); Si to 1 Ni and 3 Si", "O*": "O to 1 Si", "SiO*": "O to 1 Si; Si to 1 Ni and 3 Si"}, "along_the_path": {"before": {"eV_against_the_top_on_the_structures_mesh": -1.93, "parting_O1–Si2_Å": 1.67, "bonded": "O to 1 Si (×2); Si to 1 Ni and 3 Si"}, "top": {"eV_against_the_top_on_the_structures_mesh": 0.0, "parting_O1–Si2_Å": 2.89, "bonded": "O to 1 Si (×2); Si to 1 Ni and 3 Si"}, "after": {"eV_against_the_top_on_the_structures_mesh": -0.27, "parting_O1–Si2_Å": 3.3, "bonded": "O to 1 Ni and 1 Si; Si to 1 Ni and 3 Si; O to 1 Si"}}, "at_the_top": {"bonds_to_the_slab_Å": {"O1–Si(s)": [1.6], "Si2–Ni(s)": [2.55], "Si2–Si(s)": [2.67, 2.8, 2.81], "O3–Si(s)": [1.68]}, "own_bonds_Å": {"Si2–O3": 1.7}, "bader_charge_e": -1.91, "bader_charges_e": {"O1": -1.34, "Si2": 1.03, "O3": -1.6}, "work_function_eV": {"clean": 4.74, "with_it": 5.21}, "d_band_centre_of_the_bonded_atoms_when_clean_eV": -2.67, "largest_move_of_a_slab_atom_Å": 0.12, "wavenumbers_cm-1": "188i 106 137 152 191 229 578 680 771", "structure_Å": "O1 0.00 0.00 1.31; Si2 -2.82 0.45 1.74; O3 -2.88 2.15 1.65; Si(s) -0.81 -0.62 0.09; Ni(s) -2.67 0.45 -0.81; Si(s) -4.64 -0.57 0.08; Si(s) -2.74 2.69 0.06"}}, "run_times": ["a search for a fragment's poses with the learned potential PET-MAD (111 atoms): 775 s on 16 vCPUs (AMD EPYC).", "a search for a step's saddles with the learned potential PET-MAD (111 atoms): 1,233 s on 16 vCPUs (AMD EPYC).", "rev-vdW-DF2 search for a saddle and its ends in our DFT code, with the learned potential PET-MAD choosing the steps, 2 runs (111 atoms): 1,230 to 1,292 s each on 16 vCPUs (Intel Xeon).", "rev-vdW-DF2 relaxation of a slab in our DFT code (108 atoms): 33 s on 16 vCPUs (AMD EPYC).", "rev-vdW-DF2 single point on a slab in our DFT code, with a search for lower electronic states, 3 runs (108 to 111 atoms): 26 to 418 s each on 16 vCPUs (AMD EPYC).", "r²SCAN+rVV10 single point on a slab in our DFT code, with a search for lower electronic states, 2 runs (108 to 111 atoms): 128 to 339 s each on 16 vCPUs (AMD EPYC, Intel Xeon).", "optB88-vdW single point on a slab in our DFT code, with a search for lower electronic states, 2 runs (108 to 111 atoms): 47 to 74 s each on 16 vCPUs (AMD EPYC, Intel Xeon).", "RPBE single point on a slab in our DFT code, with a search for lower electronic states, 2 runs (108 to 111 atoms): 45 to 52 s each on 16 vCPUs (AMD EPYC).", "searches for saddles and their ends with a learned potential, and not DFT (111 atoms): 23 s on one shared H100.", "rev-vdW-DF2 force constants of an adsorbate by finite differences in our DFT code (111 atoms): 376 s on 16 vCPUs (Intel Xeon)."]}